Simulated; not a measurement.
{"formula": "BiCuO3", "space_group": "Pnma", "property": "spin–orbit splittings at the band edges", "method": {"name": "r²SCAN with spin–orbit coupling", "program": "dft", "known_error": "In our tests on 11 semiconductors with no atom heavier than tellurium, r²SCAN's split-off energies were typically 5% under the measured ones (in Carrier and Wei, arXiv:cond-mat/0403409), while its gaps are usually too narrow, and its spin splittings have had only one test against measurement (Sakano et al., arXiv:1205.3005)."}, "notes": ["The bands, and so the gap, were made self-consistent with spin–orbit coupling, with no atom moved.", "The crystal has an inversion, which with time reversal keeps every level twofold, so no band's spins are split.", "Coordinates of k are in the reciprocal axes of the conventional cell.", "The remaining notes are on the crystal's structure and ground state.", "r²SCAN binds monovalent Cu in oxides too weakly against divalent Cu and the metal, by about 0.1 eV for each Cu atom in our test against measurement. So it makes Cu₂O unstable against CuO and Cu, though the real one is stable.", "The ground state's two gaps alone don't show whether spin–orbit coupling has inverted the bands.", "r²SCAN puts Cu's and Ag's filled d levels too high, so such a compound's gap is typically 0.8 to 1.5 eV too narrow, and can close."], "caution": "The crystal's structure or ground state is in some doubt; see the notes after the results.", "structure": {"cell": {"a": 8.892, "b": 6.124, "c": 5.299}, "sites": [["Bi", "4c", 0.1832, 0.25, 0.5123], ["Cu", "4a", 0, 0, 0], ["O", "4c", 0.4266, 0.25, 0.6507], ["O", "8d", 0.1701, 0.4963, 0.8163]], "relaxed_in": "r²SCAN", "starting_structure": "a calculated one from the Alexandria database"}, "values": {"r²SCAN_gap_without_the_coupling_eV": 0.81, "r²SCAN_gap_with_the_coupling_eV": 0.81, "valence_top_at": "near k = (0.33, 0.04, 0)", "conduction_bottom_at": "near k = (0, 0.25, 0.23)", "valence_spin_splitting_meV": 0, "valence_spin_splitting_coefficient_α_eV_Å": 0, "conduction_spin_splitting_meV": 0, "conduction_spin_splitting_coefficient_α_eV_Å": 0}, "ground_state": {"method": "r²SCAN", "program": "dft", "energy_above_hull_meV_per_atom": 28, "magnetic_order": "none"}, "notes_on_the_results": {"notes": ["Without the coupling, neither edge is a threefold level that lies clear of the other bands, so no split-off energy is given.", "The remaining notes are on the crystal's structure and ground state.", "The crystal's relaxation moved far from the starting structure."]}, "run_times": {"this_property": ["r²SCAN+SOC single point with band energies (20 atoms, 75 k-points, with a search for the band edges over many further k-points): 20 s on 16 vCPUs (AMD EPYC)."]}}